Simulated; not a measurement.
{"formula": "NbRuAu", "space_group": "Cmcm", "property": "electric field gradients and quadrupole couplings", "method": {"name": "r²SCAN", "program": "our DFT code", "known_error": "These runs use's own PAW data, which differ from the ground state's."}, "notes": ["The gradients are for atoms at rest. Vzz is the tensor's principal value of largest size. A coupling is the size of eQVzz/h, for the isotope's tabulated quadrupole moment Q (Stone, IAEA, INDC(NDS)-0833, 2021).", "Spin–orbit coupling is left out, which can move the gradients at and beside Au. In our tests it moved some heavy elements' by next to nothing, and Bi's in Bi₂Se₃ by over half."], "caution": "Some of these results are doubtful; see the notes after them.", "values": {"sites": {"Nb": {"Vzz_1e21_V_per_m2": 4.2, "asymmetry": 0.05, "isotope": "93Nb", "quadrupole_coupling_size_MHz": 32.5, "highest_NQR_line_MHz": 5.42}, "Ru": {"Vzz_1e21_V_per_m2": 4.75, "asymmetry": 0.54, "isotope": "101Ru", "quadrupole_coupling_size_MHz": 52.8, "highest_NQR_line_MHz": 15.1}, "Au": {"Vzz_1e21_V_per_m2": -3.13, "asymmetry": 0.93, "Vzz_axis": "along a (towards a neighbouring Au)", "isotope": "197Au", "quadrupole_coupling_size_MHz": 41.5, "highest_NQR_line_MHz": 23.5}}}, "structure": {"cell": {"a": 3.086, "b": 14.44, "c": 4.393}, "sites": [["Nb", "4c", 0, 0.09, 0.25], ["Ru", "4c", 0, 0.4373, 0.25], ["Au", "4c", 0, 0.7725, 0.25]], "relaxed_in": "r²SCAN", "starting_structure": "a calculated one from the Alexandria database"}, "ground_state": {"method": "r²SCAN", "program": "our DFT code", "energy_above_hull_meV_per_atom": 39, "magnetic_order": "none"}, "repeats": [{"of": "a calculation of field gradients", "report": ["Electric field gradients at Au, by VASP in r²SCAN, for the crystal at rest. Vzz is the tensor's principal value of largest size, in 10²¹ V/m², and η its asymmetry. C_Q is the size of eQVzz/h, for ¹⁹⁷Au, which has spin 3/2 and Q = +547 mb. Every atom is held where it was in our DFT code's calculation of the field gradients.", "Au: Vzz = +1.59 along c and η = 0.06, so ¹⁹⁷Au has C_Q = 21.0 MHz and its NQR line at 10.5 MHz.", "Vzz at other sites: Nb +4.45, Ru +4.22 (with η = 0.84, so of unsure sign).", "Spin–orbit coupling is left out, which can move the gradients at and beside Au.", "The number of sites follows from the structure, which the repeat holds, so it isn't checked.", "In our repeats of about 150 crystals, VASP's gradients of over 10²¹ V/m² at Os to Hg differed in size from those of our DFT code by a median 19%, and were the larger four times in five."]}], "notes_on_the_results": {"notes": ["By Löwdin's projections in our DFT code, Au's d orbitals hold 9.63 electrons, and dxy + dx²−y² − (dxz + dyz)/2 − dz² is −0.06, with z along the axis of Vzz. These counts move charge from anions to cations, so they compare only between sites with like neighbours, and to about 0.03 electron. A positive imbalance makes Vzz more positive, but uneven p orbitals, which aren't counted, often outweigh it.", "The gradient at Au is less sure than the known error says. Those of linear gold(I) were 11 to 38% too small, and those of square-planar gold(III) up to 1.9 mm/s off, most of all where the measured one is near zero.", "At Nb and Ru, a coarser mesh of k-points may change the gradient by up to a quarter, or by 0.04 × 10²¹ V/m² where it is small.", "Where the asymmetry is near 1, Vzz's sign and axis say little."]}, "run_times": {"this_property": ["Our DFT code, r²SCAN single point with electric field gradients (6 atoms, 4,160 k-points): 81 s on 4 vCPUs (Intel Xeon).", "Our DFT code, r²SCAN single point with electric field gradients on a coarser k-mesh as a check (6 atoms, 1,980 k-points): 75 s on 4 vCPUs (Intel Xeon).", "Our DFT code, r²SCAN single point (6 atoms, 972 k-points): 24 s on 4 vCPUs (AMD EPYC).", "Together these used 12 vCPU-minutes."]}}